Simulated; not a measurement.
{"material": "amorphous SiO₂/largely crystalline HfO₂ with an oxide layer of 50% Be and 50% Tm", "family": "dipole layers between amorphous silica and largely crystalline hafnia", "design": {"dopant": "Be", "codopant": "Tm", "share": 50}, "added_cations_1e14_per_cm2": {"Be": 3.63, "Tm": 3.63}, "method": "Learned potentials made this structure. NEP89 quenched the two films, and PET-MAD relaxed them, and then, with every mass set to 25 u, melted the middle of the stack at 5000 K, held it at 3200 K for 4.5 ps, cooled it to 1400 K in 9 ps and then to 100 K, and relaxed it. r²SCAN in our DFT code at 500 eV (PAW, Γ point, dipole correction) then relaxed it for up to 12 steps, towards 0.12 eV/Å. Atoms tagged 0 stayed where the potentials put them, and those tagged 2 moved as one body. The undoped stacks' and crystalline oxides' values were calculated beforehand in our DFT code, with the same PAW files. A threshold shift is the vacuum step of a blank, which is the same stack with a layer of HfO₂, less this stack's. The learned potential is poor for open 4f shells, so it melted Lu in place of Tm, and only the DFT relaxation tells the two apart. There Tm is trivalent, with its 4f electrons held in the core, so their levels are left out of the gap.", "check_against_measurements": "This method missed its check: for six elements, differences between mean shifts were 0.32 V off, where 0.25 was allowed and predicting no change gives 0.44. That supports a large change's direction, and not its size. The other quantities are unchecked. No measured shift was compared for Be. No measured shift was compared for Tm.", "limits": "There is no silicon channel, gate metal or fixed charge, and the layer was put at the interface by hand. The potentials have no explicit long-range electrostatics. PET-MAD's energies favour large dipoles more than r²SCAN's do, so it probably exaggerates differences between layers. The slab's free faces can set its gap. The melt's height is fixed by an assumed volume for each oxide, which the added thickness mostly repeats.", "note": "This is one small glass. Its step scatters from glass to glass by 0.6 to 1.2 V, depending on the layer, so only the mean of many is a prediction. A state's shares are as our DFT code divides it among the atoms, and another division would give other shares.", "caution": "Some of these results are doubtful; see the notes after them.", "zero_of_the_shifts": "The blank only adds HfO₂ to HfO₂, which should shift nothing, yet its vacuum step lies 0.26 ± 0.05 V from that of the stack with no layer, for an unknown cause. So the zero of these shifts is unsure by about that much, and those from the blank were mostly more negative than the measured ones. This layer's mean shift is negative from the blank and positive from the stack with no layer, so the calculation doesn't show which way it moves a threshold.", "threshold_shift_of_all_cells_V": {"mean": -0.06, "standard_error": 0.083, "cells": 127, "mean_from_the_stack_with_no_layer": 0.203}, "r2SCAN": {"vacuum_step_hafnia_less_silica_eV": -3.198, "slab_gap_eV": 3.331, "highest_filled_state_shares": {"O": 0.94, "Si": 0.04, "Hf": 0.0, "Tm": 0.0, "Be": 0.02}, "lowest_empty_state_shares": {"O": 0.38, "Si": 0.0, "Hf": 0.61, "Tm": 0.0, "Be": 0.0}, "threshold_shift_V": 1.254, "largest_force_left_eV_per_angstrom": 0.096, "dopants": {"Be": {"effective_coordination_number": 2.92, "oxygen_bond_angstrom": 1.528, "share_of_its_oxygens_on_Si": 0.91, "share_of_its_oxygens_on_Hf": 0.09}, "Tm": {"effective_coordination_number": 5.45, "oxygen_bond_angstrom": 2.231, "share_of_its_oxygens_on_Si": 0.64, "share_of_its_oxygens_on_Hf": 0.59}}, "Si_O_Si_bridges": 37, "oxygens_on_one_Si": 23, "O_O_bonds": 0}, "structure_from_the_learned_potentials": {"cell_angstrom": [10.5, 10.5, 29.0], "elements": "O O O O O Si Si O Si Si Si Si O O O O O O Si O O O Si O Si Si O Si Si O O O O O O Si O O O O Si O O O O Si Si Si O O O Si Si Si O O O O O O O Si O O O Si O O Si Si O O Hf Hf O Hf Hf O Hf O O O O O Hf O O O O Hf O O Hf Hf Hf Hf Hf O Hf O O Hf Hf O O O O O O O O Hf O O Hf O Hf O O O O O Hf O O Hf O O O O O Hf O O O O Hf O Hf O O O Hf O Tm O O Tm O Be Be O O Be O O O Be Tm O Tm O", "tags": "111000101010110100111100010011000101110011101011010100111101110001110000212121122211121111122121111122212111222222222221211111122122211121121222111111111111111111", "positions_angstrom": [[9.285, 9.556, 10.794], [1.522, 7.696, 10.294], [6.386, 9.372, 11.841], [3.056, 2.138, 5.607], [9.836, 2.84, 7.9], [6.588, 8.017, 8.856], [0.106, 6.074, 13.172], [6.633, 6.939, 7.652], [2.945, 8.228, 9.721], [5.746, 5.693, 7.164], [3.694, 2.312, 14.29], [9.728, 3.36, 6.345], [5.772, 7.079, 12.775], [3.572, 10.019, 17.984], [7.892, 8.933, 8.702], [1.938, 0.39, 11.61], [4.562, 0.267, 6.774], [6.863, 2.815, 7.84], [9.699, 3.95, 15.169], [0.939, 3.022, 12.321], [5.288, 2.495, 14.568], [6.404, 7.312, 10.282], [1.737, 2.535, 6.441], [1.404, 1.349, 7.517], [3.181, 6.99, 7.02], [1.008, 6.135, 10.35], [0.522, 5.616, 8.849], [4.098, 9.515, 7.641], [5.538, 7.96, 11.495], [1.628, 5.454, 13.415], [2.936, 9.624, 8.792], [5.341, 8.984, 8.53], [10.031, 4.957, 6.47], [1.947, 9.965, 15.873], [1.696, 6.51, 6.619], [1.493, 1.871, 11.254], [2.147, 5.139, 10.979], [6.987, 4.13, 18.182], [3.284, 7.019, 8.654], [5.412, 4.876, 8.526], [1.996, 5.566, 18.785], [0.516, 1.846, 9.983], [3.308, 3.759, 13.505], [1.871, 3.975, 7.209], [9.478, 10.404, 15.975], [6.883, 3.196, 6.245], [7.629, 7.858, 16.424], [9.031, 0.979, 14.782], [3.531, 8.483, 6.518], [4.604, 0.664, 11.095], [0.426, 2.668, 5.485], [2.17, 4.136, 12.306], [5.512, 3.273, 8.64], [0.095, 1.511, 8.472], [10.342, 6.171, 11.537], [9.664, 4.957, 13.864], [10.296, 7.611, 13.743], [0.566, 6.138, 18.304], [6.562, 4.777, 6.116], [7.232, 0.564, 10.023], [4.018, 8.282, 10.972], [8.524, 10.158, 9.521], [9.449, 0.382, 8.375], [4.343, 6.039, 6.44], [8.344, 2.953, 5.637], [6.241, 0.474, 11.307], [5.474, 2.869, 10.164], [9.899, 2.363, 14.813], [0.892, 5.282, 7.31], [4.426, 1.811, 6.398], [4.299, 2.592, 7.821], [5.72, 2.302, 5.55], [7.326, 1.819, 23.085], [5.654, 0.196, 17.841], [2.073, 0.676, 23.504], [7.552, 2.656, 19.414], [3.825, 1.826, 23.085], [5.643, 9.546, 19.632], [3.642, 8.707, 16.088], [2.07, 5.929, 23.512], [0.322, 3.079, 21.506], [9.073, 8.369, 23.454], [5.049, 4.429, 19.733], [0.369, 1.43, 17.704], [3.778, 8.442, 19.397], [5.578, 0.675, 23.508], [7.521, 9.144, 17.554], [8.242, 4.211, 15.866], [4.188, 7.501, 17.607], [0.391, 2.646, 19.416], [9.19, 7.4, 16.323], [0.32, 5.604, 21.698], [3.821, 7.079, 23.082], [0.331, 7.928, 19.437], [9.074, 9.737, 21.976], [4.136, 2.708, 19.427], [7.307, 7.98, 19.406], [2.323, 1.87, 19.104], [5.273, 5.648, 18.069], [9.322, 4.012, 19.496], [9.071, 5.927, 23.515], [0.322, 1.822, 23.085], [5.574, 9.74, 21.979], [5.766, 1.696, 19.784], [5.573, 5.931, 23.512], [9.235, 0.035, 13.508], [9.241, 1.487, 19.651], [7.459, 1.328, 17.787], [7.325, 0.354, 21.687], [5.572, 3.117, 23.459], [9.074, 3.114, 23.468], [2.072, 9.743, 21.976], [2.07, 8.37, 23.448], [0.322, 8.33, 21.495], [7.324, 7.076, 23.084], [0.322, 0.357, 21.69], [9.072, 4.486, 21.993], [7.332, 3.077, 21.506], [5.569, 8.372, 23.454], [1.975, 9.338, 19.933], [3.824, 8.331, 21.496], [6.717, 1.37, 12.507], [9.268, 0.094, 18.053], [1.83, 4.294, 19.812], [8.963, 6.891, 19.415], [0.341, 8.54, 15.732], [0.202, 4.464, 16.329], [7.328, 8.326, 21.498], [3.822, 5.603, 21.699], [3.102, 5.09, 17.713], [3.826, 0.357, 21.692], [5.573, 4.491, 21.99], [2.075, 3.117, 23.46], [7.497, 1.481, 15.02], [4.565, 1.928, 17.53], [7.038, 6.725, 17.483], [0.321, 7.078, 23.082], [5.097, 4.865, 16.205], [2.362, 1.071, 17.116], [9.072, 0.67, 23.506], [9.065, 9.413, 19.792], [7.325, 5.603, 21.698], [2.07, 4.49, 21.989], [3.825, 3.079, 21.503], [6.461, 3.176, 16.235], [5.226, 9.931, 16.077], [2.768, 2.361, 15.641], [9.082, 5.386, 17.661], [5.578, 7.002, 19.661], [5.699, 7.354, 14.257], [6.428, 1.639, 13.922], [4.277, 7.25, 14.868], [6.969, 7.927, 14.983], [3.365, 0.437, 12.13], [1.866, 7.334, 15.881], [3.563, 0.927, 13.537], [2.379, 6.893, 19.646], [4.299, 2.181, 10.73], [3.072, 5.479, 15.396], [2.924, 2.755, 11.116], [8.707, 8.853, 12.578], [0.177, 9.028, 17.776]]}, "structure_after_r2SCAN": {"cell_angstrom": [10.5, 10.5, 29.0], "elements": "O O O O O Si Si O Si Si Si Si O O O O O O Si O O O Si O Si Si O Si Si O O O O O O Si O O O O Si O O O O Si Si Si O O O Si Si Si O O O O O O O Si O O O Si O O Si Si O O Hf Hf O Hf Hf O Hf O O O O O Hf O O O O Hf O O Hf Hf Hf Hf Hf O Hf O O Hf Hf O O O O O O O O Hf O O Hf O Hf O O O O O Hf O O Hf O O O O O Hf O O O O Hf O Hf O O O Hf O Tm O O Tm O Be Be O O Be O O O Be Tm O Tm O", "tags": "111000101010110100111100010011000101110011101011010100111101110001110000212121122211121111122121111122212111222222222221211111122122211121121222111111111111111111", "positions_angstrom": [[9.226, 9.597, 10.8], [1.496, 7.703, 10.282], [6.33, 9.386, 11.792], [3.056, 2.138, 5.607], [9.836, 2.84, 7.9], [6.588, 8.017, 8.856], [0.05, 6.069, 13.132], [6.633, 6.939, 7.652], [2.92, 8.228, 9.704], [5.746, 5.693, 7.164], [3.606, 2.298, 14.244], [9.728, 3.36, 6.345], [5.748, 7.087, 12.746], [3.438, 10.038, 17.912], [7.892, 8.933, 8.702], [1.886, 0.392, 11.59], [4.562, 0.267, 6.774], [6.863, 2.815, 7.84], [9.615, 3.938, 15.109], [0.897, 3.028, 12.316], [5.194, 2.482, 14.52], [6.396, 7.309, 10.282], [1.737, 2.535, 6.441], [1.404, 1.349, 7.517], [3.181, 6.99, 7.02], [0.986, 6.144, 10.333], [0.522, 5.616, 8.849], [4.098, 9.515, 7.641], [5.5, 7.964, 11.465], [1.571, 5.466, 13.391], [2.936, 9.624, 8.792], [5.341, 8.984, 8.53], [10.031, 4.957, 6.47], [1.819, 9.99, 15.809], [1.696, 6.51, 6.619], [1.448, 1.876, 11.248], [2.125, 5.157, 10.973], [6.871, 4.165, 18.104], [3.284, 7.019, 8.654], [5.412, 4.876, 8.526], [1.864, 5.594, 18.699], [0.48, 1.874, 9.98], [3.242, 3.764, 13.488], [1.871, 3.975, 7.209], [9.363, 10.428, 15.935], [6.883, 3.196, 6.245], [7.523, 7.895, 16.361], [8.934, 0.976, 14.719], [3.531, 8.483, 6.518], [4.549, 0.669, 11.053], [0.426, 2.668, 5.485], [2.13, 4.134, 12.271], [5.512, 3.273, 8.64], [0.095, 1.511, 8.472], [10.303, 6.174, 11.504], [9.608, 4.947, 13.809], [10.23, 7.593, 13.719], [0.428, 6.162, 18.228], [6.562, 4.777, 6.116], [7.186, 0.578, 9.975], [3.978, 8.272, 10.968], [8.494, 10.182, 9.502], [9.449, 0.382, 8.375], [4.343, 6.039, 6.44], [8.344, 2.953, 5.637], [6.189, 0.491, 11.252], [5.454, 2.87, 10.165], [9.808, 2.356, 14.727], [0.892, 5.282, 7.31], [4.426, 1.811, 6.398], [4.299, 2.592, 7.821], [5.72, 2.302, 5.55], [7.183, 1.836, 22.999], [5.522, 0.216, 17.772], [1.93, 0.693, 23.418], [7.41, 2.679, 19.339], [3.683, 1.843, 22.998], [5.51, 9.561, 19.56], [3.519, 8.734, 16.008], [1.928, 5.946, 23.426], [0.18, 3.096, 21.42], [8.93, 8.386, 23.368], [4.928, 4.444, 19.662], [0.238, 1.452, 17.636], [3.644, 8.463, 19.312], [5.435, 0.692, 23.422], [7.399, 9.171, 17.485], [8.155, 4.211, 15.791], [4.076, 7.524, 17.532], [0.246, 2.679, 19.325], [9.078, 7.426, 16.271], [0.178, 5.622, 21.612], [3.678, 7.096, 22.996], [0.189, 7.945, 19.353], [8.931, 9.754, 21.889], [4.005, 2.733, 19.343], [7.173, 8.0, 19.329], [2.186, 1.902, 19.041], [5.157, 5.671, 17.991], [9.17, 4.037, 19.436], [8.928, 5.944, 23.429], [0.18, 1.839, 22.999], [5.432, 9.757, 21.893], [5.624, 1.711, 19.723], [5.43, 5.948, 23.425], [9.152, -0.024, 13.494], [9.104, 1.517, 19.581], [7.318, 1.363, 17.719], [7.183, 0.371, 21.601], [5.43, 3.135, 23.373], [8.931, 3.131, 23.381], [1.93, 9.76, 21.89], [1.927, 8.388, 23.362], [0.18, 8.348, 21.409], [7.181, 7.093, 22.998], [0.18, 0.374, 21.603], [8.93, 4.503, 21.906], [7.19, 3.094, 21.42], [5.427, 8.389, 23.368], [1.838, 9.364, 19.85], [3.681, 8.348, 21.41], [6.657, 1.37, 12.466], [9.142, 0.12, 17.984], [1.69, 4.328, 19.73], [8.824, 6.912, 19.349], [0.23, 8.565, 15.646], [0.095, 4.433, 16.298], [7.185, 8.343, 21.412], [3.679, 5.621, 21.613], [2.983, 5.116, 17.644], [3.684, 0.374, 21.606], [5.43, 4.509, 21.904], [1.932, 3.134, 23.373], [7.405, 1.481, 14.97], [4.442, 1.951, 17.464], [6.918, 6.754, 17.402], [0.179, 7.095, 22.995], [5.0, 4.884, 16.138], [2.226, 1.086, 17.056], [8.929, 0.688, 23.419], [8.924, 9.437, 19.724], [7.182, 5.62, 21.612], [1.928, 4.507, 21.902], [3.682, 3.096, 21.416], [6.37, 3.173, 16.167], [5.102, 9.956, 16.015], [2.662, 2.347, 15.582], [8.943, 5.403, 17.584], [5.454, 7.016, 19.594], [5.612, 7.386, 14.212], [6.34, 1.642, 13.869], [4.182, 7.29, 14.798], [6.87, 7.986, 14.922], [3.317, 0.435, 12.084], [1.758, 7.365, 15.824], [3.493, 0.904, 13.506], [2.253, 6.916, 19.563], [4.264, 2.196, 10.708], [2.977, 5.504, 15.326], [2.884, 2.765, 11.108], [8.58, 8.814, 12.524], [0.048, 9.05, 17.711]]}, "notes_on_the_results": {"known_limit": "Where our DFT code holds a lanthanide's 4f shell in the core, it uses pslibrary's PAW files with an added f projector. That projector was set by agreement with VASP, so a repeat in VASP isn't wholly independent. "}, "run_times": ["melt and quench of 2 cells with the learned potential PET-MAD, 64 runs (162 atoms): 2,083 to 5,245 s each on 4 vCPUs (AMD EPYC, Intel Xeon).", "r²SCAN relaxation in our DFT code, 128 runs (162 atoms): 116 to 1,040 s each on 16 vCPUs (AMD EPYC, Intel Xeon).", "HSE06 single point in our DFT code, 4 runs (162 atoms): 441 to 1,067 s each on 16 vCPUs (AMD EPYC, Intel Xeon)."]}